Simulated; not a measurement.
{"formula": "TlSnPS4", "space_group": "Pna2_1", "property": "surface energy and band edges", "of": {"face": "(0 1 0)", "termination": "Tl (out of TlPS), with S at 0.53 Å, S at 1.89 Å, PS (out of TlPS) at 2.09 Å, Sn at 2.18 Å, S at 2.57 Å, S at 3.86 Å, Sn at 4.25 Å, TlPS at 4.37 Å, S at 4.55 Å, S at 4.93 Å, S at 5.91 Å, S at 6.29 Å, TlPS at 6.47 Å and Sn at 6.59 Å beneath it as cut"}, "method": {"name": "r²SCAN+rVV10 on a slab, with HSE06 for the band edges that are marked so", "program": "dft", "known_error": "In our tests on ten faces, ionisation energies were on average 0.4 eV off in HSE06 and 0.8 in r²SCAN, and up to 1.1 and 1.7 too low (MgO), and seven faces' affinities 0.3 and 0.4 eV off on average, and up to 0.9 and 1.2; the surface energy is untested."}, "notes": ["The cut isn't flat, but goes round some atoms.", "The cut breaks 10.2 Tl–S (3.24 to 3.44 Å) and 2.6 Sn–S (2.87 Å) bonds per nm², besides 2.6 Sn–S (3.14 Å) contacts, for the two new faces together.", "The slab is bare and stoichiometric. A learned potential (PET-OMat) chose its cut and starting positions, from which r²SCAN+rVV10 relaxed it, with its middle held. A reconstruction may have been missed.", "The remaining notes are on the crystal's structure and ground state.", "The gap in r²SCAN+rVV10 is typically 20 to 30% too narrow, by our tests.", "With spin–orbit coupling a gap in r²SCAN+rVV10 is usually too narrow, so it needn't be nearer the real one than the gap without."], "values": {"surface_energy_J_per_m2": 0.28, "ionisation_energy_eV": 4.98, "electron_affinity_eV": 3.22, "ionisation_energy_hse06_eV": 5.16, "electron_affinity_hse06_eV": 2.94, "gap_at_face_eV": 1.75, "tensile_surface_stress_averaged_over_directions_N_per_m": 0.1, "outer_atoms_move_out_from_slab_middle_A": {"Tl": -0.29}}, "structure": {"cell": {"a": 11.819, "b": 8.809, "c": 6.629}, "sites": [["Tl", "4a", 0.1038, 0.1349, 0], ["Sn", "4a", 0.1312, 0.6176, 0.0454], ["P", "4a", 0.1588, 0.3729, 0.4798], ["S", "4a", 0.0463, 0.1947, 0.4943], ["S", "4a", 0.07, 0.5736, 0.4576], ["S", "4a", 0.2374, 0.849, 0.7389], ["S", "4a", 0.2426, 0.8706, 0.2331]], "relaxed_in": "r²SCAN+rVV10", "starting_structure": "a calculated one from the Materials Project", "slab": {"atoms": 84, "thickness_A": 26.4, "surface_cell": {"a": 6.63, "b": 11.82, "gamma": 90.0}}}, "ground_state": {"method": "r²SCAN+rVV10", "program": "dft", "energy_above_hull_meV_per_atom": 2, "magnetic_order": "none"}, "notes_on_the_results": {"notes": ["The values leave out spin–orbit coupling, which takes the crystal's gap from 1.75 to 1.62 eV, and can move both band edges."]}, "run_times": {"this_property": ["The learned potential PET-OMat, first guess at the structure, which DFT may not use (28 atoms): 8 s on 4 vCPUs (Intel Xeon).", "The learned potential PET-OMat, screening and relaxations of candidate slabs, 3 runs (at most 128 atoms): from 73 s (1 face) to 10 min (14 faces) on 16 vCPUs (AMD EPYC), summing to 14 min.", "r²SCAN+rVV10 relaxation in a fixed cell, 10 runs (6 k-points, cell with vacuum): from 23 s (28 atoms, 7 steps) to 90 s (84 atoms, 8 steps) on 16 vCPUs (AMD EPYC), summing to 9.5 min.", "r²SCAN+rVV10 single point, 14 runs: from 13 s (56 atoms, 2 k-points, cell with vacuum) to 1.7 min (84 atoms, 8 k-points, cell with vacuum) on 16 vCPUs (AMD EPYC), summing to 7.8 min.", "r²SCAN+rVV10 single point, 3 runs (28 atoms): from 19 s to 25 s (both of those: 4 k-points, cell with vacuum) on 4 vCPUs (AMD EPYC), summing to 69 s.", "r²SCAN+rVV10 single point with band energies, 5 runs (cell with vacuum): from 67 s (56 atoms, 12 k-points, bands at 20 k-points) to 2.3 min (84 atoms, 8 k-points, bands at 17 k-points) on 16 vCPUs (AMD EPYC), summing to 8.7 min.", "r²SCAN+rVV10 single point with band energies (28 atoms, 18 k-points, bands at 1 k-point): 22 s on 4 vCPUs (AMD EPYC).", "HSE06 single point with band energies (28 atoms, 18 k-points, bands at 1 k-point): 31 s on 32 vCPUs (AMD EPYC).", "HSE06 single point, 4 runs (cell with vacuum): from 37 s (28 atoms, 4 k-points) to 88 s (56 atoms, 4 k-points) on 16 vCPUs (AMD EPYC), summing to 3.7 min.", "Together these used 12 vCPU-hours.", "These runs were for 5 cuts of its faces together."]}}